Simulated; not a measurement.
{"formula": "EuF2", "space_group": "Fm-3m", "property": "the elastic constants, and the bulk, shear and Young's moduli", "method": {"name": "small strains, starting from the crystal as relaxed in AM05", "program": "VASP 6.6.1", "run_in": "AM05", "as_run": ["VASP strained the relaxed crystal, in AM05."], "in_general": "The cell is strained slightly along each independent direction, its atoms are relaxed, and the elastic constants are read from the stresses, in the ground state's own method and magnetic order. The moduli are Hill's means for a dense polycrystal at 0 K. They say how a perfect crystal gives at first, and nothing of when it yields or breaks. Our DFT code, VASP or ABINIT gives the forces and stresses, and our own scripts fit the constants to them. Outside our DFT code they also relax the atoms, and they correct VASP's stress for its cutoff.", "caveats": ["The ground state's runs didn't search the filling of the open d or f shell, so a state of lower energy, perhaps with a gap, may have been missed."]}, "notes": ["VASP strained the relaxed crystal, in AM05."], "values": {"bulk_modulus_in_GPa": 70, "shear_modulus_in_GPa": 31, "Young's_modulus_in_GPa": 80}, "structure": {"cell": {"a": 5.794}, "sites": [["Eu", "4a", 0, 0, 0], ["F", "8c", 0.25, 0.25, 0.25]], "relaxed_in": "AM05", "starting_structure": "a measured one from the Crystallography Open Database"}, "notes_on_the_results": {"notes": ["Elastic constants in GPa (atoms relaxed under strains of about 2%): C₁₁ = 115, C₁₂ = 47.6, C₄₄ = 28.7.", "A polycrystal, by Hill's mean: bulk modulus 70.2 GPa, shear modulus 30.7 GPa, Young's modulus 80.3 GPa, Poisson's ratio 0.31."]}, "run_times": {"this_calculation": ["The learned potential PET-OMat, finite-difference Hessian to precondition DFT's relaxation, 3 runs (3 atoms): 1 to 11 s each on 4 vCPUs (Intel Xeon), summing to 23 s.", "VASP, AM05 relaxation in a fixed cell for the elastic constants, 3 runs (3 atoms, 18×18×18 k-mesh, spin-polarised): from 80 s (1 step) to 13 min (3 steps) on 16 vCPUs (AMD EPYC), summing to 27 min.", "Together these used 7.1 vCPU-hours."]}}